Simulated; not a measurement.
{"formula": "MgPd12Au3", "space_group": "P4/mmm", "property": "electric field gradients and quadrupole couplings", "method": {"name": "r²SCAN", "program": "dft", "known_error": "In our tests on 74 crystals, none a known magnet or with a U, 83 quadrupole couplings lay typically 10% from the measured ones, but small ones can be far off, and in four salts with nearly degenerate d orbitals Fe's Mössbauer splittings were mostly 1.6 to 3 times too large."}, "notes": ["Spin–orbit coupling is left out, which can move the gradients at and beside Au. In our tests it moved some heavy elements' by next to nothing, and Bi's in Bi₂Se₃ by over half.", "The gradients are those of the magnetic state, whose order, uneven filling of the orbitals or slight distortion can give a site a gradient or an asymmetry that the structure's symmetry forbids. An NQR line leaves out the hyperfine field of that order, which would split it.", "The remaining notes are on the crystal's structure and ground state.", "r²SCAN can give a metal moments that are too large, or that the real one lacks, and can choose the wrong order."], "caution": "Some of these results are doubtful; see the notes after them.", "values": {"sites": null}, "structure": {"cell": {"a": 3.95, "c": 15.832}, "sites": [["Mg", "1a", 0, 0, 0], ["Pd", "1c", 0.5, 0.5, 0], ["Pd", "1d", 0.5, 0.5, 0.5], ["Pd", "2h", 0.5, 0.5, 0.248], ["Pd", "4i", 0, 0.5, 0.1221], ["Pd", "4i", 0, 0.5, 0.3743], ["Au", "1b", 0, 0, 0.5], ["Au", "2g", 0, 0, 0.2484]], "relaxed_in": "r²SCAN", "starting_structure": "a calculated one from the Alexandria database"}, "ground_state": {"method": "r²SCAN", "program": "dft", "energy_above_hull_meV_per_atom": 10, "magnetic_order": "ferromagnetic"}, "notes_on_the_results": {"notes": ["The gradients are for atoms at rest. Vzz is the tensor's principal value of largest size, in 10²¹ V/m², and η its asymmetry. C_Q is the size of eQVzz/h, for ¹⁹⁷Au, which has spin 3/2 and Q = +547 mb (Stone, IAEA, INDC(NDS)-0833, 2021). A site's number counts its element's sites in the structure's order. None is given as a value, since a gradient at Au didn't settle.", "The gradient at Au1 didn't settle, since its Vzz of about −0.19 changes by 0.10 on a coarser mesh of k-points.", "At Au2, Vzz = +0.53 along c and η = 0, so ¹⁹⁷Au has C_Q = 6.96 MHz and its NQR line at 3.48 MHz.", "By Löwdin's projections, Au2's d orbitals hold 9.72 electrons, and dxy + dx²−y² − (dxz + dyz)/2 − dz² is 0.00, with z along the axis of Vzz. These counts move charge from anions to cations, so they compare only between sites with like neighbours, and to about 0.03 electron. A positive imbalance makes Vzz more positive, but uneven p orbitals, which aren't counted, often outweigh it.", "Vzz at other sites: Mg −0.07, Pd1 −2.23, Pd2 +2.85, Pd3 +3.25, Pd4 −0.68 (with η = 0.90, so of unsure sign), Pd5 +2.88.", "At another element's site that isn't called unsure, a coarser mesh of k-points may change the gradient by up to a quarter, or by 0.04 × 10²¹ V/m² where it is small.", "The remaining notes are on the crystal's structure and ground state.", "Spin–orbit coupling takes the ground state's largest spin moment from 0.09 to 0.06 μB."]}, "run_times": {"this_property": ["r²SCAN single point with electric field gradients, 2 runs (16 atoms, spin-polarised, 800 eV cutoff): 3.5 min (392 k-points) and 4.2 min (768 k-points) on 16 vCPUs (Intel Xeon).", "r²SCAN single point (16 atoms, 864 k-points, spin-polarised): 92 s on 16 vCPUs (AMD EPYC).", "Together these used 2.5 vCPU-hours."]}}